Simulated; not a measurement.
{"material": "amorphous Ga₅₆Al₃₆Sn₈ oxide", "family": "amorphous oxide semiconductors", "design": {"base": "Ga", "second": "Sn", "second_percent": 8, "third": "Al", "third_percent": 36, "fourth": null, "fourth_percent": 0}, "nominal_atomic_percent": {"Al": 14.17, "Ga": 22.05, "O": 60.63, "Sn": 3.15}, "method": "One cell of this glass, which learned potentials quenched from the melt and DFT then relaxed. One cell's values scatter about the glass's. Springs kept the hot anions from pairing. So fast a quench leaves more disorder than a real glass has, and the composition may really crystallise or unmix. VASP then calculated the cells in r²SCAN+rVV10 at one k-point, without spin. A cell counts as relaxed if no force is over 0.15 eV/Å. A learned potential proposes how the ions follow a strain or a field, and directions in which it slides are pinned. That can leave one cell's modulus a fifth too high. The moduli are Voigt's averages, an upper bound. Neighbours are counted within 1.32 times the cation's usual distance to its three nearest anions, and their means are over the cations. The mean bond length averages each kind of bond's median. The formation energy is from the elements' crystals and molecules, whose runs had their own cutoff and k-meshes, with no correction. The electrons' responses are plain r²SCAN's. The spectrum is of independent electrons on a finer mesh, with the empty bands raised by HSE06's shift. Tauc's line is fitted where α is 30,000 to 200,000 per cm, and no gap is given where it ends well below the cells' lowest transitions. The index is at 633 nm, from ε∞ in a finite field, with that spectrum's dispersion.", "check_against_measurements": {"summary": "Against measurements on dense films and bulk glasses of oxides and oxynitrides, this method's mean error, and its root-mean-square error in a change, were: density 1% low and 5% (45 cases); Young's modulus 18% low and 21% (29 cases); index 1% high and 3% (34 cases); dielectric constant κ 3% low and 37% (76 cases); Tauc gap 13% low and 23% (31 cases, and 1 with no value). Over amorphous materials of all sorts, they were 1% high and 2% for 50 bond lengths, and 1% high and 13% for 53 coordination numbers. No formation energy or thermal conductivity was compared.", "properties": {"density": {"bar": "met", "least_change_taken_as_resolved": "12%"}, "Young's modulus": {"bar": "missed, with an error in a change of 21% (23% among films), against a bar of 11% and 64% for predicting no change", "least_change_taken_as_resolved": "26%"}, "refractive index": {"bar": "missed, with an error in a change of 4.1% among films, against a bar of 3.5% and 19% for predicting no change", "least_change_taken_as_resolved": "7%"}, "dielectric constant κ": {"bar": "missed, with an error in a change of 37% (45% among films), against a bar of 15% and 90% for predicting no change", "least_change_taken_as_resolved": "57%"}, "mean bond length": {"bar": "missed, with an error in a change of 2.7% among films, against a bar of 2% and 22% for predicting no change", "least_change_taken_as_resolved": "4%"}, "mean coordination number": {"bar": "missed, with an error in a change of 13% (15% among films), against a bar of 10% and 69% for predicting no change", "least_change_taken_as_resolved": "17%"}}}, "atoms_in_the_cell": {"Al": 14, "Ga": 22, "O": 62, "Sn": 4}, "density_g_per_cm3": 4.839, "youngs_modulus_gpa": 147.956, "mean_coordination": 4.9, "mean_bond_length_angstrom": 1.904, "formation_energy_ev_per_atom": -2.394, "bulk_modulus_gpa": 126.287, "shear_modulus_gpa": 56.699, "failures": [], "structure_from_the_learned_potential": {"cubic_cell_side_angstrom": 10.539, "positions_angstrom": {"Al": [[9.99, 0.843, 3.782], [4.236, 7.17, 7.736], [1.229, 0.934, 6.72], [2.649, 4.485, 0.703], [5.439, 0.734, 9.873], [8.295, 10.381, 8.893], [7.899, 8.583, 3.077], [9.669, 3.278, 2.077], [8.486, 5.199, 10.152], [9.186, 7.629, 9.332], [9.367, 5.682, 6.859], [2.876, 6.574, 4.834], [4.996, 1.825, 2.232], [8.457, 5.499, 4.06]], "Ga": [[3.947, 3.536, 8.458], [5.388, 5.475, 9.623], [9.212, 2.432, 6.494], [3.125, 9.314, 6.037], [6.049, 9.999, 7.164], [4.648, 8.274, 3.04], [1.597, 4.128, 6.509], [1.75, 6.189, 8.919], [1.117, 4.385, 3.552], [0.227, 6.61, 1.253], [6.614, 4.625, 6.752], [7.706, 0.634, 1.478], [6.074, 6.8, 4.997], [10.412, 7.127, 4.599], [2.073, 1.821, 2.62], [9.622, 9.399, 6.471], [1.192, 9.067, 8.725], [7.014, 2.914, 3.87], [7.287, 0.244, 4.808], [1.775, 9.016, 2.838], [6.349, 8.347, 0.094], [3.365, 8.779, 10.521]], "O": [[1.069, 1.431, 8.535], [8.732, 9.951, 3.853], [8.666, 6.064, 8.538], [9.238, 3.659, 0.171], [2.878, 7.86, 8.989], [5.398, 6.181, 6.59], [8.954, 1.491, 8.072], [4.292, 5.112, 0.605], [5.704, 0.646, 5.797], [1.562, 5.76, 0.212], [8.485, 4.022, 7.031], [7.761, 5.954, 5.748], [2.65, 3.452, 9.809], [6.605, 0.371, 8.632], [3.267, 8.531, 1.773], [7.77, 8.686, 9.494], [6.452, 1.141, 3.274], [8.386, 3.945, 3.176], [6.346, 8.489, 4.093], [4.654, 8.908, 7.128], [0.665, 5.268, 7.587], [6.112, 1.416, 0.789], [9.144, 6.652, 0.369], [10.385, 0.337, 5.624], [1.507, 9.626, 7.035], [8.754, 0.594, 10.425], [0.454, 8.305, 1.758], [0.399, 7.49, 9.173], [7.755, 9.749, 6.419], [6.745, 5.758, 3.589], [0.805, 2.035, 0.678], [4.174, 1.585, 9.004], [1.527, 7.386, 3.982], [3.451, 1.369, 1.305], [3.393, 9.201, 4.181], [2.213, 4.912, 4.923], [3.288, 3.306, 6.764], [4.349, 6.572, 3.861], [0.404, 2.639, 3.429], [3.497, 5.499, 8.441], [6.851, 5.166, 0.248], [2.006, 10.007, 10.125], [8.921, 7.18, 3.473], [2.908, 0.763, 6.101], [9.896, 7.593, 6.279], [5.463, 7.221, 9.215], [8.37, 1.847, 4.946], [0.554, 2.633, 6.282], [5.66, 3.468, 2.566], [2.41, 3.792, 2.278], [3.761, 1.862, 3.641], [7.373, 9.344, 1.577], [9.756, 9.468, 8.35], [9.063, 1.567, 2.303], [10.075, 5.297, 4.985], [1.103, 0.229, 3.115], [5.946, 3.385, 5.419], [5.761, 4.071, 8.41], [2.954, 7.335, 6.378], [5.698, 7.389, 1.59], [4.982, 9.634, 10.36], [10.481, 5.023, 2.278]], "Sn": [[2.424, 1.442, 10.085], [4.31, 2.057, 5.507], [5.72, 5.373, 1.981], [9.981, 2.011, 9.743]]}}, "structure_relaxed_by_dft": {"cubic_cell_side_angstrom": 10.505, "positions_angstrom": {"Al": [[9.95, 0.854, 3.765], [4.222, 7.145, 7.708], [1.23, 0.936, 6.693], [2.609, 4.474, 0.733], [5.418, 0.754, 9.825], [8.265, 10.358, 8.842], [7.91, 8.543, 3.03], [9.648, 3.261, 2.046], [8.42, 5.193, 10.132], [9.132, 7.615, 9.291], [9.352, 5.665, 6.848], [2.893, 6.528, 4.807], [4.974, 1.815, 2.216], [8.446, 5.464, 4.033]], "Ga": [[3.947, 3.514, 8.452], [5.351, 5.457, 9.619], [9.197, 2.408, 6.44], [3.113, 9.281, 6.015], [6.04, 9.954, 7.145], [4.65, 8.266, 3.02], [1.616, 4.122, 6.506], [1.739, 6.172, 8.904], [1.062, 4.381, 3.586], [0.191, 6.614, 1.254], [6.614, 4.608, 6.745], [7.671, 0.64, 1.468], [6.103, 6.8, 5.001], [10.399, 7.108, 4.566], [2.066, 1.826, 2.645], [9.622, 9.361, 6.448], [1.174, 9.041, 8.702], [6.996, 2.881, 3.854], [7.25, 0.183, 4.765], [1.773, 8.993, 2.825], [6.328, 8.326, 0.088], [3.361, 8.747, 10.472]], "O": [[1.059, 1.426, 8.503], [8.736, 9.899, 3.821], [8.611, 6.043, 8.511], [9.192, 3.66, 0.157], [2.857, 7.838, 8.936], [5.398, 6.166, 6.581], [8.927, 1.473, 8.022], [4.241, 5.12, 0.636], [5.684, 0.626, 5.77], [1.542, 5.756, 0.234], [8.48, 4.003, 6.994], [7.779, 5.944, 5.73], [2.634, 3.447, 9.802], [6.586, 0.41, 8.591], [3.254, 8.486, 1.755], [7.72, 8.674, 9.418], [6.425, 1.097, 3.231], [8.365, 3.918, 3.16], [6.363, 8.491, 4.081], [4.634, 8.874, 7.114], [0.648, 5.244, 7.581], [6.086, 1.45, 0.765], [9.062, 6.661, 0.374], [10.349, 0.358, 5.604], [1.473, 9.583, 6.99], [8.725, 0.592, 10.378], [0.408, 8.313, 1.774], [0.377, 7.461, 9.17], [7.743, 9.686, 6.396], [6.741, 5.742, 3.587], [0.772, 2.056, 0.677], [4.139, 1.579, 8.963], [1.555, 7.328, 3.936], [3.429, 1.361, 1.305], [3.398, 9.182, 4.16], [2.24, 4.879, 4.915], [3.299, 3.296, 6.753], [4.362, 6.541, 3.83], [0.381, 2.622, 3.437], [3.492, 5.477, 8.417], [6.804, 5.143, 0.295], [1.99, 9.979, 10.103], [8.911, 7.136, 3.441], [2.911, 0.756, 6.1], [9.897, 7.542, 6.267], [5.43, 7.205, 9.196], [8.337, 1.809, 4.906], [0.575, 2.629, 6.252], [5.625, 3.453, 2.575], [2.38, 3.785, 2.306], [3.758, 1.85, 3.638], [7.357, 9.307, 1.548], [9.728, 9.435, 8.331], [9.033, 1.563, 2.284], [10.077, 5.257, 4.944], [1.102, 0.229, 3.118], [5.942, 3.366, 5.416], [5.766, 4.05, 8.407], [2.948, 7.298, 6.346], [5.691, 7.375, 1.6], [4.967, 9.629, 10.322], [10.432, 5.0, 2.251]], "Sn": [[2.396, 1.442, 10.064], [4.307, 2.052, 5.5], [5.655, 5.366, 2.021], [9.929, 2.018, 9.694]]}}, "run_times": ["melt and quench on the learned potential PET-MAD-S 1.6 (with VASP's single points, to correct its pressure), 6 runs (99 to 102 atoms): 2,956 to 4,587 s each on 16 vCPUs (AMD EPYC).", "r²SCAN+rVV10 relaxation in VASP, 6 runs (99 to 102 atoms): 454 to 2,217 s each on 16 vCPUs (AMD EPYC, Intel Xeon).", "r²SCAN response to a field in VASP, 4 runs (99 atoms): 804 to 1,861 s each on 16 vCPUs (AMD EPYC, Intel Xeon).", "r²SCAN+rVV10 force constants in VASP, 4 runs (99 atoms): 990 to 1,600 s each on 16 vCPUs (AMD EPYC, Intel Xeon).", "r²SCAN+rVV10 elastic constants in VASP, 6 runs (99 to 102 atoms): 1,614 to 2,535 s each on 16 vCPUs (AMD EPYC, Intel Xeon).", "HSE06 levels in VASP, 4 runs (99 atoms): 169 to 297 s each on 16 vCPUs (AMD EPYC, Intel Xeon).", "r²SCAN optical spectrum in VASP, 4 runs (99 atoms): 1,585 to 2,262 s each on 16 vCPUs (AMD EPYC)."]}